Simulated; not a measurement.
{"formula": "GeS2", "space_group": "I-42d", "property": "band gap under pressure", "method": {"name": "r²SCAN, from cells of slightly less and more volume with the shape and atoms relaxed, at 0 K", "program": "dft", "known_error": "In our tests of r²SCAN on nine mostly stiff crystals without moments, the gap's dE/d ln V was on average 1.0 eV from the measured one and its dE/dP 7 meV per GPa, though a soft crystal's error per GPa can be many times that."}, "notes": ["The remaining notes are on the crystal's structure and ground state.", "The measured crystal that matches it was made under high pressure, and may be only metastable at normal pressure.", "A real form can lie above another if it is made at high pressure or temperature. DFT can also misrank two forms, as r²SCAN puts rutile above anatase, and hcp Co above bcc.", "The gap in r²SCAN is typically 20 to 30% too narrow, by our tests."], "caution": "Some of these results are doubtful; see the notes after them.", "values": {"gap_slope_with_pressure_meV_per_GPa": -109, "gap_slope_with_log_volume_eV": 2.4, "least_direct_gap_slope_with_log_volume_eV": 0.03, "hydrostatic_bulk_modulus_GPa": 22.0}, "measured": ["Measured on GeS2 (amorphous): bulk modulus 13.5 GPa."], "structure": {"cell": {"a": 5.676, "c": 9.021}, "sites": [["Ge", "4a", 0, 0, 0], ["S", "8d", 0.2282, 0.25, 0.125]], "relaxed_in": "r²SCAN", "starting_structure": "a measured one from the Crystallography Open Database"}, "ground_state": {"method": "r²SCAN", "program": "dft", "energy_above_hull_meV_per_atom": 7, "band_gap_eV": 2.97, "magnetic_order": "none"}, "notes_on_the_results": {"notes": ["With 2% less and more volume (steps of 0.02 in ln V), and the shape and atoms relaxed, the pressure changes by +0.45 and −0.43 GPa, which is a bulk modulus of 22.0 GPa. Each 1% of volume changes a by 0.57% and c by −0.13%.", "The r²SCAN gap changes by −51 meV when squeezed and by +45 meV when stretched, so dE/d ln V is 2.40 eV and dE/dP is −108.9 meV per GPa.", "The least direct gap changes by −2 meV when squeezed and by −1 meV when stretched, so its dE/d ln V is 0.03 eV and its dE/dP is −1.3 meV per GPa. The two sides differ, so that slope is rough.", "A slope of under 1 eV in the volume is within the method's error, so even its sign is unsure.", "The remaining notes are on the crystal's structure and ground state.", "Its volume ends 6% larger than in the measured structure from which it began, which is beyond the usual error.", "The crystal lies 7 meV per atom above another structure of this formula, a measured one (COD 2106673) in space group P2_1/c, whose strongest bonds, judged by their lengths, form layers."]}, "run_times": {"this_property": ["r²SCAN relaxation in a fixed cell, 7 runs (6 atoms, 245 k-points): from 7 s (1 step) to 15 s (3 steps) on 4 vCPUs (AMD EPYC), summing to 67 s.", "r²SCAN single point with band energies, 3 runs (6 atoms, 75 k-points, bands at 40 k-points): 5 s each on 4 vCPUs (AMD EPYC), summing to 15 s.", "Together these used 5.5 vCPU-minutes."]}}